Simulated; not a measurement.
{"fragment": "CH2C", "formula": "C2H2", "covered_by": "C*, 15 in the cell, or 10.7 a nm²", "face": "Al₃Ti(110)", "about": "Part of a network of reactions for the thermal atomic layer deposition of Al3Ti on itself. The slab was cut from the crystal at rev-vdW-DF2's lattice (a = 3.833, c = 8.610 Å), and is 8.1 Å thick, with its lowest 57% of atoms held and Al outermost. In rev-vdW-DF2 it had the lowest surface energy of 23 endings of 9 low-index faces that aren't polar, each in its smallest cell, at chemical potentials midway between those of the film's equilibria with its two neighbouring solids. In rev-vdW-DF2's tests of this slab with Cl, CO and an adatom, a finer k-mesh than the energies' moved an energy of adsorption by up to 0.03 eV (1.9%), a wider cell (where the site was the same) by 0.007 eV (0.5%), and more held layers by 0.07 eV (4.5%), where the percentages are of those energies' mean size.", "method": "Plane-wave PAW DFT in our DFT code. rev-vdW-DF2 made the structures and vibrations, from starts that learned potentials proposed, and r²SCAN+rVV10, optB88-vdW and RPBE are single points on those structures. optB88-vdW is close kin to rev-vdW-DF2, so their agreement shows little. RPBE has no dispersion, so it binds large fragments too weakly, to the slab and to each other. A star marks what is adsorbed. Energies are electronic, with no zero-point energy unless they say so. PET-MAD ran with D3 dispersion. The slab is Al66Ti18, with its lowest 48 atoms held, in a cell of 1.40 nm² by 25 Å, with a dipole correction. Its k-mesh is 2×2 shifted for structures and 3×3 shifted for energies, which are extrapolated from a Gaussian smearing of 0.2 eV. Each energy had a search for lower electronic states. rev-vdW-DF2's also tested for a magnet, and the other methods have spin only where it found one. In a bond or a structure the slab's atoms are marked (s) and the layer's (l), and z is from the slab's highest atom under the layer alone. Atoms count as bonded within 1.22 times the sum of their covalent radii plus 0.1 Å, and hollows of different stacking aren't told apart. Wavenumbers are with the slab held still, so by the reduced mass the stretch of a bond to one of its atoms is too low, by up to about half where that atom is much the lighter. The layer is held still too, so the stretch of a heavy atom's bond to one of its light atoms can be several times too low. The layer's copies are spectators, and whatever the equation names is added to them. Every structure has that same count, which stay whole on the slab but are arranged anew, and its energy is taken against the layer alone, as its own search arranged it, which needn't be the lowest way. What is added can squeeze the spectators into the rest of a small cell, which can cost more than on a wide face at this coverage. Only a metal atom that is added, bare or in a complex, may bond to spectators, and not if one of its ligands is their like. Any other bond to one counts as another species, and so as another step. Whether such a layer would form, or last at a process's temperature, isn't tested here.", "the_layer_alone_in_rev-vdW-DF2": {"copies_by_their_bonds": {"C to 4 Al and 1 Ti": 6, "C to 3 Al and 1 Ti": 4, "C to 4 Al and 2 Ti": 3, "C to 5 Al and 1 Ti": 2}, "copies_under_a_slab_atom": 9, "it_rebuilds_the_face": "It moves atoms of the slab by up to about 1.7 Å."}, "known_errors": ["Against 9 binding energies of H, O and small molecules on Ru, Rh and Ir, derived from measurements, the mean absolute error was 0.33 eV (29% of the mean size) in rev-vdW-DF2, 0.49 (43%) in r²SCAN+rVV10, 0.33 (29%) in optB88-vdW and 0.29 (25%) in RPBE. In rev-vdW-DF2, all of them were too strong. RPBE's error is mostly that of NH₃ and two alkanes, which it binds too weakly or not at all. In rev-vdW-DF2, 7 differences between them of over 0.2 eV (0.61 on average) were 25% off, and 100% had the right sign. So rev-vdW-DF2 missed our pass mark (0.2 eV and 25%, with differences under 50% off and 85% right in sign). Trends between faces are barely tested. No measured case had a halogen, a precursor or a large ligand, or was on Mo or a compound.", "That check is of clean faces. Among spectators only two values were checked, water's binding among O on Ru and CO's barrier to burning among O on Rh (with 0.44 of a layer, against the measured 0.5), and the mean absolute error was 0.18 eV (20% of the mean size) in rev-vdW-DF2, 0.33 (37%) in r²SCAN+rVV10, 0.18 (21%) in optB88-vdW and 0.27 (30%) in RPBE. These are too few for a pass.", "A lower arrangement may exist. A fragment that is no step's reactant has seldom had such a start.", "Of 161 random states and tops on covered faces, a search twice as long from another seed found one lower by over 0.1 eV for 29 (18%), by 1.12 eV at most, and only a higher one for 25. It found one for 1 of the 2 that had none.", "In 14 random cases with no spin in the narrower cells, VASP's r²SCAN+rVV10 gave the saddles' heights over their two ends within 0.008 eV of this program's on average (1.0% of their mean size), and 0.04 eV at worst."], "search": "The learned potential PET-MAD relaxed 124 starts, and then 64 changes to the lowest. Some were set aside, as two spectators came within bonding distance (64 starts); it bonded to a spectator (8 starts). Another learned potential relaxed the lowest again. DFT relaxed 5 of the proposed structures. The given state is from one that was taken from the path of a step.", "reaction": "2 CH4(g) → CH2C* + 3 H2(g)", "its_energy_eV": {"covered": {"rev-vdW-DF2": 1.62, "r²SCAN+rVV10": 1.7, "optB88-vdW": 1.55, "RPBE": 2.34, "range": "0.79 eV, 44% of their mean size (0.15 eV without RPBE)", "signs": "agree"}, "clean": {"rev-vdW-DF2": 2.3, "r²SCAN+rVV10": 2.61, "optB88-vdW": 2.23, "RPBE": 3.01}}, "rise_from_the_clean_face_eV": {"rev-vdW-DF2": -0.68, "r²SCAN+rVV10": -0.91, "optB88-vdW": -0.69, "RPBE": -0.68, "range": "0.23 eV, 31% of their mean size (0.23 eV without RPBE)", "signs": "agree"}, "in_rev-vdW-DF2": {"bonded": "C to 2 Al and 1 Ti; C to 1 Al and 1 Ti", "bonded_on_the_clean_face": "C to 2 Al and 1 Ti; C to 1 Ti", "bonds_to_the_slab_Å": {"C1–Al(s)": [2.0, 2.0], "C1–Ti(s)": [2.1], "C2–Al(s)": [2.13], "C2–Ti(s)": [2.5]}, "own_bonds_Å": {"C1–C2": 1.48, "C2–H3": 1.1, "C2–H4": 1.12}, "bader_charge_e": "not given, as its basins were doubtful", "work_function_eV": {"the_layer_alone": 4.12, "with_it": 3.88}, "wavenumbers_cm-1": "191 335 366 479 496 625 895 1068 1099 1372 2752 2956", "to_the_nearest_spectators_Å": ["C1–C(l) 2.98", "C1–C(l) 3.01", "C1–C(l) 3.20"], "structure_Å": "C1 0.00 0.00 -0.06; C2 0.43 -1.13 0.79; H3 1.20 -0.93 1.54; H4 -0.44 -1.62 1.30; Ti(s) 1.26 -0.80 -1.55; Al(s) -1.36 -0.13 -1.52; Al(s) 0.92 1.72 -0.52; Al(s) 0.72 -3.07 -0.03; C(l) 2.49 0.77 -1.50; C(l) -0.45 2.51 -1.67; C(l) -0.11 -0.53 -3.21"}, "doubts": ["Some of these results are doubtful; see the notes after them."], "notes_on_the_results": {"doubts": ["CH2C*, with the layer, moves an atom of the slab by about 1.54 Å, so it doesn't simply lie on the face as that was cut."]}, "run_times": ["a search for a fragment's layers with the learned potential PET-MAD (108 atoms): 3,898 s on 16 vCPUs (AMD EPYC).", "anneals by molecular dynamics, and relaxations with a learned potential, and not DFT (99 atoms): 114 s on one shared H100.", "relaxations with a learned potential, and not DFT, 2 runs (99 to 103 atoms): 2 s each on one shared H100.", "rev-vdW-DF2 relaxation of a slab in our DFT code, 10 runs (99 to 103 atoms): 58 to 174 s each on 16 vCPUs (AMD EPYC, Intel Xeon).", "rev-vdW-DF2 single point on a slab in our DFT code, with a search for lower electronic states, 6 runs (99 to 103 atoms): 22 to 460 s each on 16 vCPUs (AMD EPYC, Intel Xeon).", "a search for a fragment's poses with the learned potential PET-MAD (88 atoms): 174 s on 16 vCPUs (Intel Xeon).", "a search for a fragment's poses among spectators with the learned potential PET-MAD (103 atoms): 1,392 s on 16 vCPUs (Intel Xeon).", "r²SCAN+rVV10 single point on a slab in our DFT code, with a search for lower electronic states, 3 runs (99 to 103 atoms): 106 to 268 s each on 16 vCPUs (AMD EPYC, Intel Xeon).", "optB88-vdW single point on a slab in our DFT code, with a search for lower electronic states, 3 runs (99 to 103 atoms): 37 to 38 s each on 16 vCPUs (AMD EPYC).", "RPBE single point on a slab in our DFT code, with a search for lower electronic states, 3 runs (99 to 103 atoms): 24 to 88 s each on 16 vCPUs (AMD EPYC, Intel Xeon).", "rev-vdW-DF2 force constants of an adsorbate by finite differences in our DFT code (103 atoms): 395 s on 16 vCPUs (AMD EPYC)."]}